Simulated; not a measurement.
{"what": "The passage of one Fe atom through monolayer 1T-PtSe₂ with one Se vacancy in the upper face.", "series": ["Metals through monolayer 1T-PtSe₂ with one Se vacancy in the upper face (the metal changes)", "Fe through openings in monolayer 1T-PtSe₂ (the opening changes)", "Fe through sheets with one chalcogen vacancy in the upper face (the sheet changes)"], "method": "Plane-wave PAW DFT in our DFT code, with a smooth cutoff about 570 eV, Gaussian smearing of 0.01 eV, a dipole correction and a search for lower electronic states at each minimum and top. Structures, and every value that names no other method, are from r²SCAN+rVV10 on Γ alone, at its own lattice constant. The values of HSE06+rVV10, rev-vdW-DF2, RPBE are single points at those structures, and not their own minima or saddles. HSE06's rVV10 has our DFT code's own fitted damping. RPBE has no dispersion. Each value under energies includes the change that r²SCAN+rVV10 gave on a Γ-centred 3×3 k-mesh. The periodic cell is neutral, with one guest, and the sheet free-standing, with no substrate, metal film or field. Energies are static, with no zero-point or thermal terms, and with collinear spin and no spin–orbit coupling.", "search": "The learned potential PET-MAD-S 1.6 proposed the structures: it dropped the atom on up to ten spots of each face (or of one, where they're alike) and put it at 16 random places in the sheet, all within 2.7 Å of the defect's middle, and relaxed 8 ways through, of which 3 had their minima relaxed in DFT. The minima and tops given here were then relaxed in r²SCAN+rVV10, with every atom free and the cell fixed, the tops by a climbing elastic band. The atom was also dropped into the widest channel, and straight over the potential's best landing, in r²SCAN+rVV10 itself. The path is the lowest over all those hops, which may be joined through copies by symmetry. Hops that looked far lower than the highest weren't climbed. No path was tried on which the atom stays behind in place of one of the sheet's, so a lower route may exist.", "lab_check": "The barriers are unchecked, as we found no measured one for a metal's passage through a known opening. Against related measurements, mostly on supported sheets or bulk crystals, r²SCAN+rVV10 missed two of our marks. Taking a top under the free atom's energy plus 0.3 eV as passable, it gave 4 of 5 reported outcomes (3 of them inferred with DFT's help), but not the only one that was blocked, Au at bilayer silica. For K on graphene it gave a binding 46% (0.46 eV) stronger, and a height just over 7% lower, than those on graphite, against marks of 25% and 7%. It met our marks on 6 bond lengths in graphene's holes (1.2% off on average; 4 are EXAFS fits of N-doped carbon powders) and on adatoms' sites and magnetism (5 of 6 right, but not Co's site).", "known_errors": "The search can miss a lower path or minimum. A second one, with other random starts and twice the effort, moved 5 of 58 random cases' barriers by over 0.1 eV: one down by 0.4 eV (53%), and four up by 8 to 14%. Another learned potential led DFT to a barrier over 0.1 eV lower in 2 of 27 (by 4 to 5%), and to such a deeper minimum in 1 of 28 (by 7% of its binding). Cells about twice as large moved 10 barriers by 0.05 eV on average (1.5% of their mean, but 45% of the smallest), and their binding energies by up to 7%, though the cases that depend most on the k-mesh weren't among them. In 4 cases VASP, on the same structures, differed by up to 0.02 eV in the barrier (at most 8%) and up to 0.13 eV in the binding energy (29% of that one).", "definitions": "A minimum counts if the guest has pulled none of the sheet's atoms from its place and lies within 3.5 Å of the defect's axis, or else only where no other was found. A landing is the lowest such one that an atom dropped from that side relaxed into, which can lie within the sheet, or at which the proposed paths stopped at over 1.8 Å from the middle on that side, if the way from there has the same top. A barrier is the path's top over that landing, so it leaves out the energy to get away again afterwards. The binding energy is the free atom's and the empty sheet's, less that of the deepest minimum that counts, which needn't lie on the path. A height is over the sheet's middle plane, as that lies about the atom. The solid metal is bcc Fe.", "doubts": ["Some of these results are doubtful; see the notes after them."], "empty_sheet": {"cell": "Pt16Se31", "unstrained_lattice_constant_A": 3.684, "faces_are_alike": false, "widest_straight_channel_radius_to_the_nuclei_A": 2.09, "cell_moment_muB": {"r²SCAN+rVV10": 0.0, "HSE06+rVV10": 0.0, "rev-vdW-DF2": 0.0, "RPBE": 0.0}, "highest_filled_and_lowest_empty_level_from_the_upper_vacuum_eV": {"r²SCAN+rVV10": [-5.75, -4.65], "HSE06+rVV10": [-5.93, -4.52]}, "about": "This is the lowest form that was found from starts near the plain cut. One whose atoms have hopped to other sites could be lower.", "largest_move_as_the_opening_relaxed_A": 0.09}, "free_atom_moment_muB": {"r²SCAN+rVV10": 4.0, "HSE06+rVV10": 4.0, "rev-vdW-DF2": 4.0, "RPBE": 4.0}, "outcome": "On the way from below the atom meets a trap, out of which it has to climb about 1.4 eV in r²SCAN+rVV10, more than the barrier from that side. In r²SCAN+rVV10 the cell's moment is 2 μB at the upper landing and 4 at the top, so the barrier assumes that the spin changes freely on the way. In r²SCAN+rVV10 the opening holds the atom 2.3 eV more tightly than the perfect sheet does, so getting away costs more than passing.", "energies": {"barrier_from_above_eV": {"r²SCAN+rVV10": 1.81, "HSE06+rVV10": 1.88, "rev-vdW-DF2": 1.64, "RPBE": 1.45}, "barrier_from_below_eV": {"r²SCAN+rVV10": 0.6, "HSE06+rVV10": 0.78, "rev-vdW-DF2": 0.51, "RPBE": 0.45}, "binding_energy_eV": {"r²SCAN+rVV10": 4.5, "HSE06+rVV10": 3.98, "rev-vdW-DF2": 4.26, "RPBE": 3.46}, "top_over_the_free_atom_eV": {"r²SCAN+rVV10": -2.69, "HSE06+rVV10": -2.1, "rev-vdW-DF2": -2.62, "RPBE": -2.01}, "deepest_minimum_over_the_solid_metal_eV": {"r²SCAN+rVV10": 0.38}, "top_over_the_solid_metal_eV": {"r²SCAN+rVV10": 2.19}, "deepest_minimum_over_an_adatom_on_the_perfect_sheet_eV": {"r²SCAN+rVV10": -2.33, "HSE06+rVV10": -2.49, "rev-vdW-DF2": -2.04, "RPBE": -1.83}, "top_over_an_adatom_on_the_perfect_sheet_eV": {"r²SCAN+rVV10": -0.52, "HSE06+rVV10": -0.61, "rev-vdW-DF2": -0.39, "RPBE": -0.38}}, "agreement": {"barrier_from_above": "The 4 functionals span 0.43 eV (24% of r²SCAN+rVV10's value), and agree on the sign.", "binding_energy": "The 4 functionals span 1.04 eV (23% of r²SCAN+rVV10's value), and agree on the sign.", "top_over_the_free_atom": "The 4 functionals span 0.68 eV (25% of r²SCAN+rVV10's value), and agree on the sign."}, "rates": {"about": "log₁₀ of the passages a second of an atom at the upper landing, by Arrhenius's law with an assumed, and not calculated, attempt frequency of 10¹³ per second. It leaves out getting away on the far side, and the atom's leaving by easier ways.", "at_100_C": {"r²SCAN+rVV10": -11.4, "HSE06+rVV10": -12.4, "rev-vdW-DF2": -9.1, "RPBE": -6.6, "spread_in_decades": 5.8}, "at_400_C": {"r²SCAN+rVV10": -0.6, "HSE06+rVV10": -1.1, "rev-vdW-DF2": 0.7, "RPBE": 2.1, "spread_in_decades": 3.2}}, "landing_from_above": {"height_A": 1.1, "nearest_neighbours_A": {"Pt": [2.42, 2.42, 2.42]}, "guest_hirshfeld_moment_muB": 2.88, "guest_bader_charge_e": 0.72, "largest_move_of_a_sheet_atom_A": 0.12, "cell_moment_muB": {"r²SCAN+rVV10": 2.0, "HSE06+rVV10": 2.0, "rev-vdW-DF2": 2.0, "RPBE": 2.0}, "highest_filled_and_lowest_empty_level_from_the_upper_vacuum_eV": {"r²SCAN+rVV10": [-5.04, -4.53], "HSE06+rVV10": [-5.91, -4.45]}}, "landing_from_below": {"height_A": -1.32, "nearest_neighbours_A": {"Se": [2.32, 2.38, 2.54, 2.69], "Pt": [2.46, 2.67]}, "guest_hirshfeld_moment_muB": 3.25, "guest_bader_charge_e": 0.94, "sheet_bonds_opened": ["Pt–Se from 2.52 to 3.66 Å"], "largest_move_of_a_sheet_atom_A": 0.87, "cell_moment_muB": {"r²SCAN+rVV10": 4.0, "HSE06+rVV10": 4.0, "rev-vdW-DF2": 4.0, "RPBE": 4.0}, "highest_filled_and_lowest_empty_level_from_the_upper_vacuum_eV": {"r²SCAN+rVV10": [-5.28, -4.7], "HSE06+rVV10": [-5.57, -4.56]}}, "top_of_the_path": {"height_A": 0.93, "nearest_neighbours_A": {"Pt": [2.4, 2.8], "Se": [2.42, 2.44]}, "guest_hirshfeld_moment_muB": 3.55, "guest_bader_charge_e": 0.96, "sheet_bonds_opened": ["Pt–Se from 2.50 to 3.97 Å"], "largest_move_of_a_sheet_atom_A": 1.35, "cell_moment_muB": {"r²SCAN+rVV10": 4.0, "HSE06+rVV10": 4.0, "rev-vdW-DF2": 4.0, "RPBE": 4.0}, "highest_filled_and_lowest_empty_level_from_the_upper_vacuum_eV": {"r²SCAN+rVV10": [-5.41, -4.92], "HSE06+rVV10": [-5.75, -4.8]}, "energy_of_bending_the_sheet_alone_eV": 2.78}, "path": {"about": "From above to below, in r²SCAN+rVV10, without the finer mesh. Energies count from the landing from above, and the images' include the smearing's entropy.", "steps": [{"minimum_eV": 0.0, "height_A": 1.1, "nearest_neighbours_A": {"Pt": [2.42, 2.42, 2.42]}}, {"hop": "climbed", "top_eV": 1.69, "images_height_A": [1.1, 1.46, 1.18, 0.93, 0.63], "images_eV": [0.16, 1.07, 1.34, 1.69, 1.56], "images_cell_moment_muB": [4.0, 4.0, 4.0, 4.0, 4.0]}, {"minimum_eV": 1.56, "height_A": 0.63, "nearest_neighbours_A": {"Pt": [2.41], "Se": [2.44, 2.55, 2.57]}}, {"hop": "climbed", "top_eV": 1.56, "images_height_A": [0.63, 0.68, 1.58, 1.57, 1.23, 0.85, 0.68, 0.52, 0.38], "images_eV": [1.56, 1.56, 1.49, 1.36, 1.21, 0.95, 0.86, 0.63, 0.48], "images_cell_moment_muB": [4.0, 4.0, 4.0, 4.0, 4.0, 4.0, 4.0, 4.0, 4.0]}, {"minimum_eV": 0.48, "height_A": 0.38, "nearest_neighbours_A": {"Se": [2.35, 2.38, 2.39], "Pt": [2.35]}}, {"hop": "climbed", "top_eV": 1.17, "images_height_A": [0.38, 0.37, 0.26, 0.1, -0.08, -0.22, -0.3, -0.29, -0.24], "images_eV": [0.48, 0.53, 0.8, 1.05, 1.17, 1.0, 0.74, 0.41, 0.26], "images_cell_moment_muB": [4.0, 4.0, 4.0, 4.0, 4.0, 4.0, 4.0, 2.0, 2.0]}, {"minimum_eV": 0.26, "height_A": -0.24, "nearest_neighbours_A": {"Pt": [2.36], "Se": [2.44, 2.44, 2.44, 2.47, 2.47]}}, {"hop": "climbed", "top_eV": 1.14, "images_height_A": [-0.24, -0.58, -0.86, -1.08, -1.32], "images_eV": [0.26, 0.67, 1.03, 1.14, 1.1], "images_cell_moment_muB": [2.0, 4.0, 4.0, 4.0, 4.0]}, {"minimum_eV": 1.1, "height_A": -1.32, "nearest_neighbours_A": {"Se": [2.32, 2.38, 2.54, 2.69], "Pt": [2.46, 2.67]}}], "crosses_this_far_from_the_axis_A": 2.9, "higher_paths_tops_eV": [1.81, 1.81]}, "structures": {"about": "Cartesian positions in Å, from r²SCAN+rVV10, of the guest and of 24 of the sheet's atoms about its way.", "cell": [[14.737, 0.0, 0.0], [-7.368, 12.763, 0.0], [0.0, 0.0, 17.0]], "empty": ["Pt -1.81 1.04 -0.08", "Se -1.84 -1.06 -1.37", "Se -1.80 3.12 1.31", "Se -3.71 2.14 -1.32", "Pt 1.83 -5.30 0.03", "Pt 0.00 -2.09 -0.08", "Se 1.81 -3.12 1.31", "Se 0.00 -4.29 -1.31", "Pt 1.81 1.04 -0.08", "Se 3.61 0.00 1.31", "Se 1.84 -1.06 -1.37", "Pt 0.00 4.24 -0.02", "Se 1.80 3.13 1.31", "Se 0.00 2.12 -1.37", "Pt 3.67 -2.12 -0.02", "Se 3.67 -4.26 -1.32", "Se 3.71 2.14 -1.32", "Pt -5.50 1.06 0.03", "Se -3.61 0.00 1.31", "Se -5.52 -1.05 -1.32", "Pt -1.83 -5.30 0.03", "Pt -3.67 -2.12 -0.02", "Se -1.81 -3.12 1.31", "Se -3.67 -4.26 -1.32"], "landing_from_above": ["Fe 0.00 0.00 1.07", "Pt -1.85 1.07 -0.06", "Se -1.84 -1.06 -1.35", "Se -1.82 3.15 1.32", "Se -3.79 2.19 -1.38", "Pt 1.84 -5.32 0.02", "Pt 0.00 -2.14 -0.06", "Se 1.82 -3.15 1.32", "Se 0.00 -4.38 -1.38", "Pt 1.85 1.07 -0.06", "Se 3.64 0.00 1.32", "Se 1.84 -1.06 -1.35", "Pt 0.00 4.25 0.00", "Se 1.82 3.15 1.32", "Se 0.00 2.13 -1.35", "Pt 3.68 -2.12 -0.01", "Se 3.68 -4.26 -1.32", "Se 3.79 2.19 -1.38", "Pt -5.52 1.07 0.02", "Se -3.64 0.00 1.32", "Se -5.53 -1.06 -1.32", "Pt -1.84 -5.32 0.02", "Pt -3.68 -2.12 0.00", "Se -1.82 -3.15 1.32", "Se -3.68 -4.26 -1.32"], "landing_from_below": ["Fe -1.38 -3.18 -1.46", "Pt -1.80 1.11 0.02", "Se -1.89 -0.86 -1.51", "Se -1.80 3.15 1.40", "Se -3.76 2.21 -1.28", "Pt 1.82 -5.34 -0.09", "Pt 0.04 -1.82 0.02", "Se 1.72 -3.12 1.17", "Se 0.04 -4.98 -1.84", "Pt 1.83 1.09 0.00", "Se 3.62 -0.02 1.35", "Se 1.85 -0.97 -1.34", "Pt 0.00 4.28 0.08", "Se 1.80 3.16 1.42", "Se 0.01 2.17 -1.25", "Pt 3.66 -2.12 -0.02", "Se 3.69 -4.25 -1.35", "Se 3.73 2.17 -1.27", "Pt -5.49 1.06 0.06", "Se -3.62 -0.03 1.32", "Se -5.55 -1.03 -1.33", "Pt -1.84 -5.42 -0.09", "Pt -3.67 -2.09 -0.08", "Se -1.76 -3.12 1.19", "Se -3.68 -4.26 -1.49"], "top_of_the_path": ["Fe -0.68 -1.53 0.63", "Pt -1.74 0.99 0.00", "Se -1.87 -1.06 -1.46", "Se -1.82 3.10 1.36", "Se -3.71 2.16 -1.28", "Pt 1.76 -5.30 -0.03", "Pt 0.44 -2.30 -1.34", "Se 1.68 -2.99 1.08", "Se -0.16 -4.60 -1.47", "Pt 1.86 1.14 -0.09", "Se 3.63 0.01 1.28", "Se 2.19 -0.72 -1.69", "Pt -0.03 4.25 0.05", "Se 1.76 3.13 1.39", "Se -0.01 2.14 -1.32", "Pt 3.68 -2.04 -0.13", "Se 3.64 -4.24 -1.37", "Se 3.76 2.20 -1.28", "Pt -5.47 1.05 0.08", "Se -3.58 -0.02 1.38", "Se -5.47 -1.07 -1.26", "Pt -1.90 -5.35 0.13", "Pt -3.67 -2.16 0.07", "Se -2.02 -3.29 1.61", "Se -3.71 -4.29 -1.22"]}, "notes_on_the_results": {"doubts": ["One end of the highest band was in another electronic state than its minimum, and 0.16 eV from it."]}, "run_times": ["relaxation with r²SCAN+rVV10 in our DFT code (3 atoms): 9 s on 8 vCPUs (AMD EPYC).", "starting structures, relaxed by the learned potential PET-MAD-S 1.6 (47 atoms): 26 s on 4 vCPUs (AMD EPYC).", "r²SCAN+rVV10 relaxations in our DFT code, with searches for lower electronic states, 30 runs (47 to 48 atoms): 102 to 1,800 s each on 16 vCPUs (AMD EPYC, Intel Xeon).", "a search for resting places and paths, by the learned potential PET-MAD-S 1.6 (48 atoms): 520 s on 8 vCPUs (Intel Xeon).", "r²SCAN+rVV10 climbing elastic band in our DFT code, with a search for lower electronic states at its top, 6 runs (48 atoms): 816 to 1,729 s each on 16 vCPUs (AMD EPYC, Intel Xeon).", "single points in our DFT code, with searches for lower electronic states, by r²SCAN+rVV10, rev-vdW-DF2, RPBE, 5 runs (1 to 48 atoms): 371 to 1,840 s each on 16 vCPUs (AMD EPYC, Intel Xeon).", "HSE06+rVV10 single point in our DFT code, started from r²SCAN+rVV10's, with searches for lower electronic states, 3 runs (48 atoms): 2,489 to 5,519 s each on 16 vCPUs (Intel Xeon).", "single points in our DFT code, with searches for lower electronic states, by r²SCAN+rVV10 (47 atoms): 287 s on 16 vCPUs (AMD EPYC).", "HSE06+rVV10 single point in our DFT code, started from r²SCAN+rVV10's, with searches for lower electronic states, 2 runs (1 to 47 atoms): 14 to 42 s each on one H200.", "r²SCAN+rVV10 relaxation of the solid metal in our DFT code (1 atoms): 21 s on 8 vCPUs (AMD EPYC)."]}